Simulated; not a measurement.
{"formula": "La2Cu5Ge3", "space_group": "Ibam", "property": "relaxed structure and formation energy", "method": {"name": "r²SCAN", "program": "dft", "known_error": "On alloys and other crystals with few anions or none in our tests, it missed measured formation enthalpies by 0.05 eV per atom and volumes by 1.5% on average. Its competing phases and elements may have used any of our builds. Put on one zero, their energies agreed within 0.13 meV per atom in nine of ten, but about one magnetic run in fifty ended in another state."}, "notes": ["A learned potential took the relaxation's first steps, and DFT finished it. No distortion of lower symmetry was looked for, except any that an order of spins or orbitals brings, so the crystal may be unstable against one.", "The hull is built from a list of measured and predicted phases of these elements, in the same method. Most of those were relaxed by a learned potential and then loosely by DFT, which in a few left the potential's cell as it was.", "In our tests the cohesive energies of 22 transition metals missed by 0.4 eV per atom on average, and a compound carries its elements' errors in proportion.", "The states at the Fermi level are averaged over about 0.1 eV.", "A label such as Cu1 counts that element's sites, in the structure's order.", "The formation energy is relative to double hcp La, fcc Cu and diamond Ge.", "Our list of phases has no other structure of this formula, so none was compared."], "values": {"formation_energy_eV_per_atom": -0.474, "energy_above_hull_meV_per_atom": 51, "cohesive_energy_eV_per_atom": 4.37, "band_gap_eV": 0.0, "states_at_fermi_level_per_eV_per_atom": 0.48, "unenhanced_sommerfeld_coefficient_mJ_per_K2_per_mol_of_atoms": 1.14, "density_g_per_cm3": 7.58, "volume_Å3_per_atom": 17.83, "magnetic_order": "none", "dimensions_of_bonding": 3, "is_polar": false, "nearest_neighbours_Å": {"Cu–Ge": 2.42, "La–Ge": 3.18}, "neighbours": {"La": "6 Ge at 3.18 to 3.26 Å and 10 Cu at 3.21 to 3.29 Å [1 more Ge at 3.77 Å]", "Cu1": "4 Ge at 2.51 Å, 4 Cu (2 at 2.92 and 2 at 3.02 Å) and 4 La at 3.25 Å", "Cu2": "3 Ge (2 at 2.44 and 1 at 3.04 Å), 5 Cu (2 at 2.50, 1 at 2.92 and 2 at 3.02 Å) and 4 La (2 at 3.23 and 2 at 3.29 Å)", "Cu3": "3 Ge (1 at 2.42 and 2 at 2.44 Å), 2 Cu at 2.50 Å and 4 La (1 at 3.21, 1 at 3.26 and 2 at 3.27 Å)", "Ge1": "6 Cu (4 at 2.44 and 2 at 3.04 Å), 2 Ge at 3.02 Å and 4 La at 3.26 Å", "Ge2": "5 Cu (1 at 2.42, 2 at 2.44 and 2 at 2.51 Å) and 4 La (1 at 3.18, 1 at 3.22 and 2 at 3.24 Å) [1 more La at 3.77 Å]"}, "lowest_mixture_of_other_formulas": [{"formula": "La3Cu4Ge4", "space_group": "Immm", "share_of_atoms": 0.55, "formation_energy_eV_per_atom": -0.681, "structure_is_from": "OQMD"}, {"formula": "LaCu2Ge2", "space_group": "I4/mmm", "share_of_atoms": 0.25, "formation_energy_eV_per_atom": -0.601, "structure_is_from": "the Materials Project"}, {"formula": "Cu", "share_of_atoms": 0.2}], "energy_above_that_mixture_meV_per_atom": 51}, "structure": {"cell": {"a": 9.883, "b": 11.932, "c": 6.049}, "sites": [["La", "8j", 0.2502, 0.3755, 0], ["Cu", "4a", 0, 0, 0.25], ["Cu", "8g", 0, 0.245, 0.25], ["Cu", "8j", 0.1235, 0.6235, 0], ["Ge", "4b", 0.5, 0, 0.25], ["Ge", "8j", 0.1319, 0.1272, 0]], "relaxed_in": "r²SCAN", "before_relaxation": {"source": "a calculated one from the Alexandria database", "space_group": "Ibam", "cell": {"a": 9.933, "b": 12.017, "c": 6.088}, "sites": [["La", "8j", 0.2491, 0.3755, 0], ["Cu", "4a", 0, 0, 0.25], ["Cu", "8g", 0, 0.2433, 0.25], ["Cu", "8j", 0.1227, 0.6243, 0], ["Ge", "4b", 0.5, 0, 0.25], ["Ge", "8j", 0.1338, 0.1263, 0]]}}, "notes_on_the_results": {"notes": ["The relaxed crystal is itself among the listed phases, one from Alexandria.", "No lower state came from starting with parallel or opposed spins."]}, "run_times": {"relaxation_and_ground_state": ["The learned potential PET-MAD, first guess at the structure, which DFT may not use (20 atoms): 12 s on 4 vCPUs (Intel Xeon).", "r²SCAN single point, 11 runs: from 24 s (20 atoms, 32 k-points, spin-polarised) to 4.5 min (40 atoms, 48 k-points, spin-polarised, light settings) on 4 vCPUs, summing to 16 min.", "r²SCAN relaxation (20 atoms, 144 k-points, 4 steps): 4 s on one H100 GPU.", "r²SCAN single point with band energies (20 atoms, 144 k-points, bands at 122 k-points): 2.0 min on 4 vCPUs (Intel Xeon Platinum 8259CL).", "Together these used 72 vCPU-minutes and 4 s of an H100."]}}